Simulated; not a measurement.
{"formula": "CeZnTl", "space_group": "P6_3/mmc", "property": "electric field gradients and quadrupole couplings", "method": {"name": "r²SCAN", "program": "dft", "known_error": "In our tests on 74 crystals, none a known magnet or with a U, 83 quadrupole couplings lay typically 10% from the measured ones, but small ones can be far off, and in four salts with nearly degenerate d orbitals Fe's Mössbauer splittings were mostly 1.6 to 3 times too large."}, "notes": ["The gradients are for atoms at rest. Vzz is the tensor's principal value of largest size. A coupling is the size of eQVzz/h, for the isotope's tabulated quadrupole moment Q (Stone, IAEA, INDC(NDS)-0833, 2021).", "Spin–orbit coupling is left out, which can move the gradients at and beside Ce and Tl. In our tests it moved some heavy elements' by next to nothing, and Bi's in Bi₂Se₃ by over half.", "We haven't compared a gradient at Tl with measurement, so the known error doesn't cover it.", "The gradients are those of the magnetic state, whose order, uneven filling of the orbitals or slight distortion can give a site a gradient or an asymmetry that the structure's symmetry forbids. Where it makes a site's atoms differ, the largest is given. An NQR line leaves out the hyperfine field of that order, which would split it.", "The remaining notes are on the crystal's structure and ground state.", "A real form can lie above another if it is made at high pressure or temperature. DFT can also misrank two forms, as r²SCAN puts rutile above anatase, and hcp Co above bcc.", "r²SCAN leaves the 4f electron of trivalent Ce at the Fermi level, which can make an insulator a metal. A partly filled 4f shell has several states in r²SCAN, and a calculation can end in one that is up to 0.1 eV per atom above the lowest.", "r²SCAN can give a metal moments that are too large, or that the real one lacks, and can choose the wrong order."], "caution": "Some of these results are doubtful; see the notes after them.", "values": {"sites": {"Ce": {"Vzz_1e21_V_per_m2": null}, "Zn": {"Vzz_1e21_V_per_m2": 5.73, "asymmetry": 0.03, "Vzz_axis": "along c", "isotope": "67Zn", "quadrupole_coupling_size_MHz": 16.9, "highest_NQR_line_MHz": 5.07}, "Tl": {"Vzz_1e21_V_per_m2": 10.9, "asymmetry": 0.06}}}, "structure": {"cell": {"a": 4.762, "c": 7.686}, "sites": [["Ce", "2a", 0, 0, 0], ["Zn", "2c", "1/3", "2/3", 0.25], ["Tl", "2d", "1/3", "2/3", 0.75]], "relaxed_in": "r²SCAN", "starting_structure": "a calculated one from the Materials Project"}, "ground_state": {"method": "r²SCAN", "program": "dft", "energy_above_hull_meV_per_atom": 40, "magnetic_order": "antiferromagnetic", "kind_of_order_is_decided_in_this_method": false}, "notes_on_the_results": {"notes": ["In 10²¹ V/m², Vzz comes out as −2.53 (asymmetry 0.03) at Ce. That isn't given as a value, since the f shell may be partly filled, and this calculation can't be relied on for which of its orbitals are filled.", "At Tl, a coarser mesh of k-points may change the gradient by up to a quarter, or by 0.04 × 10²¹ V/m² where it is small.", "The remaining notes are on the crystal's structure and ground state.", "The crystal lies 40 meV per atom above another structure of this formula, one from OQMD in space group P6_3mc.", "The magnetic order is undecided, since the lowest states are too close to rank with confidence."]}, "run_times": {"this_property": ["r²SCAN single point with electric field gradients, 2 runs (12 atoms, spin-polarised): 76 s (320 k-points) and 2.3 min (648 k-points) on 16 vCPUs (AMD EPYC)."]}}